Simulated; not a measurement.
{"formula": "Sr2B2S5", "space_group": "P1", "property": "spin–orbit splittings at the band edges", "method": {"name": "r²SCAN with spin–orbit coupling", "program": "dft", "known_error": "In our tests on 11 semiconductors with no atom heavier than tellurium, r²SCAN's split-off energies were typically 5% under the measured ones (in Carrier and Wei, arXiv:cond-mat/0403409), while its gaps are usually too narrow, and its spin splittings have had only one test against measurement (Sakano et al., arXiv:1205.3005)."}, "notes": ["The bands, and so the gap, were made self-consistent with spin–orbit coupling, with no atom moved.", "Coordinates of k are in the reciprocal axes of the conventional cell.", "The remaining notes are on the crystal's structure and ground state.", "The gap in r²SCAN+rVV10 is typically 20 to 30% too narrow, by our tests."], "values": {"r²SCAN_gap_without_the_coupling_eV": 2.98, "r²SCAN_gap_with_the_coupling_eV": 2.97, "valence_top_at": "near k = (0.2, −0.05, 0.04)", "conduction_bottom_at": "zone-boundary point k = (0, 0, 0.5)", "valence_spin_splitting_meV": 18, "conduction_spin_splitting_meV": 0, "conduction_spin_splitting_coefficient_α_eV_Å": "under 0.05"}, "structure": {"cell": {"a": 5.571, "b": 6.089, "c": 7.949, "alpha": 100.59, "beta": 106.74, "gamma": 113.4}, "sites": [["Sr", "1a", 0, 0, 0], ["Sr", "1a", 0.3558, 0.8007, 0.4307], ["B", "1a", 0.2128, 0.2669, 0.5973], ["B", "1a", 0.2888, 0.6614, 0.9748], ["S", "1a", -0.0006, 0.9701, 0.6177], ["S", "1a", -0.029, 0.4783, 0.0048], ["S", "1a", 0.3414, 0.2895, 0.4144], ["S", "1a", 0.3698, 0.5913, 0.7661], ["S", "1a", 0.5559, 0.971, 0.1396]], "relaxed_in": "r²SCAN+rVV10", "starting_structure": "a calculated one from the Alexandria database"}, "ground_state": {"method": "r²SCAN+rVV10", "program": "dft", "energy_above_hull_meV_per_atom": 80, "magnetic_order": "none"}, "notes_on_the_results": {"notes": ["Without the coupling, neither edge is a threefold level that lies clear of the other bands, so no split-off energy is given.", "Spins at the valence edge: the band's two branches lie 18 meV apart, with their spins roughly along [1 3 −1]. The edge is a valley away from the k-points at which time reversal makes them meet, so it has no linear coefficient. Of such points the band comes nearest to the edge at Γ, 41 meV lower, near which its branches part by 2αk, with α of 0.09 eV Å roughly along [2 1 0] and next to nothing across it.", "Spins at the conduction edge: the band's two branches lie within 1 meV of each other. Near the zone-boundary point k = (0, 0, 0.5) they have no splitting that is linear in k, or one with a coefficient under 0.05 eV Å. The fit gives about 0.017, which is too small to be resolved here."]}, "run_times": {"this_property": ["r²SCAN single point (9 atoms, 48 k-points): 9 s on 4 vCPUs (AMD EPYC).", "r²SCAN single point (9 atoms, 168 k-points): 10 s on 16 vCPUs (AMD EPYC).", "r²SCAN single point with band energies (9 atoms, 48 k-points, bands at 190 k-points): 13 s on 16 vCPUs (AMD EPYC).", "r²SCAN single point with band energies, 2 runs (9 atoms, 48 k-points): 19 s (bands at 60 k-points) and 29 s (bands at 81 k-points) on 4 vCPUs (AMD EPYC).", "r²SCAN+SOC single point with band energies (9 atoms, 48 k-points, with a search for the band edges over many further k-points): 27 s on 16 vCPUs (AMD EPYC).", "Together these used 17 vCPU-minutes."]}}